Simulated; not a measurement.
{"formula": "TlCoCrF6", "space_group": "Cm", "property": "refractive index and optical absorption", "method": {"name": "r²SCAN+U by independent particles, moved to HSE06's gap, without excitons, local fields, phonons or spin–orbit coupling", "program": "dft", "known_error": "We have no test on magnets, and in our tests on 54 other crystals with direct gaps over 1.2 eV, it missed the refractive index measured below the gap by 3% on average."}, "notes": ["In a magnet one shift for all transitions is crude, and those within an ion's own shell, which colour many such crystals, are missing. If p, d or f levels of Tl form a band edge, spin–orbit coupling mixes them, which can brighten a weak or forbidden transition, though not one that parity forbids, and can shrink the spread between polarisations.", "The onsets share the error of HSE06's gap. In our tests on 44 magnetic insulators of 3d metals, HSE06 missed the measured gap, mostly an edge of absorption, by 0.7 eV on average, and was usually too wide.", "Coordinates of k are in the reciprocal axes of the conventional cell.", "The remaining notes are on the crystal's structure and ground state.", "In our tests on five chlorides and bromides, the gap in r²SCAN with a U was up to 1.5 eV too narrow. We have tested no fluoride, whose gap may be several eV too narrow.", "r²SCAN+U can choose the wrong magnetic order, or give one to a crystal that really has none.", "With a U, an order of the d orbitals can distort a crystal far more than it really does."], "caution": "Some of these results are doubtful; see the notes after them.", "values": {"refractive_index_at_long_wavelengths": 1.63, "electronic_permittivity": 2.64, "refractive_index_at_589_nm": 1.65, "birefringence_at_long_wavelengths": 0.008, "birefringence_at_589_nm": 0.008, "abbe_number": 39, "onset_of_direct_absorption_at_1_per_μm_eV": 4.64, "onset_above_band_gap_eV": 0.82, "onset_of_direct_absorption_at_10_per_μm_eV": 6.58, "direct_absorption_at_589_nm_per_μm": 0, "efficiency_of_an_ideal_solar_cell_0.5_μm_thick_by_direct_absorption_percent": 0.0}, "structure": {"cell": {"a": 12.681, "b": 7.318, "c": 7.312, "beta": 125.04}, "sites": [["Tl", "2a", 0, 0, 0], ["Tl", "2a", 0.1884, 0, 0.6877], ["Co", "4b", 0.343, 0.2496, 0.4388], ["Cr", "2a", 0.5928, 0, 0.4441], ["Cr", "2a", 0.5934, 0, 0.9446], ["F", "2a", 0.2613, 0, 0.3819], ["F", "2a", 0.534, 0, 0.1355], ["F", "2a", 0.6522, 0, 0.7532], ["F", "2a", 0.9243, 0, 0.537], ["F", "4b", 0.2119, 0.3103, 0.1133], ["F", "4b", 0.2175, 0.3155, 0.5204], ["F", "4b", 0.4685, 0.1842, 0.7714], ["F", "4b", 0.474, 0.19, 0.3751]], "relaxed_in": "r²SCAN+U (U = 2.3 eV on Co and 1 eV on Cr)", "starting_structure": "a calculated one from the Alexandria database"}, "ground_state": {"method": "r²SCAN+U", "program": "dft", "energy_above_hull_meV_per_atom": 6, "magnetic_order": "ferrimagnetic", "kind_of_order_is_decided_in_this_method": false}, "notes_on_the_results": {"notes": ["Every transition is moved up by 1.08 eV, which makes the least direct gap 3.85 eV, as in HSE06. The band gap in HSE06 is 3.82 eV, and without phonons nothing is absorbed between the two.", "The transition across r²SCAN+U's least direct gap, at the zone-boundary point k = (0.5, 0.5, 0), is forbidden or nearly so: its Kane energy 2|p|²/m is under 0.01 eV. No transition at that point up to 3.0 eV higher has a mean Kane energy of 1 eV.", "Direct absorption that is under 1 per μm, but can still matter in a thick piece, begins at the least direct gap of 3.85 eV.", "Some polarisation reaches 1 per μm at 3.99 eV, but from 4.21 to 4.62 eV none does, and only at 4.66 eV do they all. The first polarisation lies nearly perpendicular to the bc plane and the last at 51° from a, 19° apart. In between, the strongest absorption falls back to 0.52 per μm, at 4.50 eV.", "Up to 11 eV, the mean ε₂, smoothed by 0.1 eV, has peaks of 0.35 at 4.9 eV, 3.5 at 8.9 eV and 3.7 at 9.6 eV.", "A weaker band lies below the main absorption, and the onset at 1 per μm may be either's.", "The remaining notes are on the crystal's structure and ground state.", "The crystal's structure is within 0.1 Å of space group Ima2.", "The crystal's relaxation began in space group Imma with 18 atoms in the primitive cell, and didn't keep that symmetry.", "The magnetic order is undecided, since the lowest states are too close to rank with confidence.", "The gap depends on the order: in r²SCAN+U and on the same k-points, another state, with a net moment of 3.0 μB per formula unit, has a gap that is 0.41 eV wider."]}, "run_times": {"this_property": ["HSE06 single point with band energies (18 atoms, 3×3×3 k-mesh, bands at 7 k-points, spin-polarised): 68 s on 16 vCPUs (AMD EPYC).", "r²SCAN+U single point with independent-particle optics (18 atoms, 5×5×5 k-mesh, 164 bands, k·p interpolation between the k-points, spin-polarised): 1.9 min on 16 vCPUs (Intel Xeon).", "r²SCAN+U single point with independent-particle optics (18 atoms, 5×5×5 k-mesh, 1 k-point for the optics, 50 empty bands, spin-polarised): 2.1 min on 16 vCPUs (Intel Xeon).", "Together these used 82 vCPU-minutes."]}}